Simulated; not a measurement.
{"formula": "U5Mo10B24", "space_group": "Pmmn", "property": "magnetic ground state among collinear orders", "method": {"name": "r²SCAN", "program": "dft", "known_error": "On compounds of Ce, Yb and the actinides in our tests, it told rightly whether a magnet has a net moment or is an antiferromagnet in 29 of 41, and gave moments to 30 of 43 that have no magnetic order. Its competing phases and elements may have used any of our builds. Put on one zero, their energies agreed within 0.13 meV per atom in nine of ten, but about one magnetic run in fifty ended in another state."}, "notes": ["The moments are spins alone, and a site's is that within a sphere whose radius is about 0.4 of its atom's shortest bond.", "A label such as U1 counts that element's sites, in the structure's order.", "The values with spin–orbit coupling rest on a further run, with no atom moved and the spins started along c. All the others leave it out. A small change in an actinide's spin doesn't show that the coupling matters little.", "A partly filled 5f shell has several states in r²SCAN, and a calculation can end in one that is up to 0.1 eV per atom above the lowest, with another gap and another ranking of the magnetic orders. In our tests, r²SCAN's volumes for metals with moments on uranium ran from 4% too small to 7% too large.", "The moments on uranium are the spins alone, without the orbital moment, which opposes the spin and is usually as large or larger. The real moments on uranium, and their order, may be quite different, and in many such metals they vanish.", "The fillings of the 5f orbitals in these states weren't compared, so some of the difference between them may not be a coupling of the spins.", "DFT can miss strong correlation in the 5f bands of uranium, so the real states at the Fermi level may be quite different.", "r²SCAN can give a metal moments that are too large, or that the real one lacks, and can choose the wrong order."], "caution": "Some of these results are doubtful; see the notes after them.", "structure": {"origin_choice": 2, "cell": {"a": 3.115, "b": 17.961, "c": 14.634}, "sites": [["U", "2a", 0.25, 0.25, 0.0188], ["U", "4e", 0.25, 0.5062, 0.8223], ["U", "4e", 0.25, 0.6363, 0.4761], ["Mo", "2b", 0.25, 0.75, 0.1584], ["Mo", "2b", 0.25, 0.75, 0.6571], ["Mo", "4e", 0.25, 0.0378, 0.3724], ["Mo", "4e", 0.25, 0.1627, 0.2238], ["Mo", "4e", 0.25, 0.1703, 0.7077], ["Mo", "4e", 0.25, 0.6061, 0.0349], ["B", "2a", 0.25, 0.25, 0.4572], ["B", "2a", 0.25, 0.25, 0.5796], ["B", "2b", 0.25, 0.75, 0.3595], ["B", "2b", 0.25, 0.75, 0.8344], ["B", "4e", 0.25, 0.0144, 0.5281], ["B", "4e", 0.25, 0.0206, 0.0208], ["B", "4e", 0.25, 0.0571, 0.6392], ["B", "4e", 0.25, 0.1055, 0.0847], ["B", "4e", 0.25, 0.1511, 0.863], ["B", "4e", 0.25, 0.1635, 0.3836], ["B", "4e", 0.25, 0.5734, 0.2978], ["B", "4e", 0.25, 0.6192, 0.19], ["B", "4e", 0.25, 0.6248, 0.6661], ["B", "4e", 0.25, 0.657, 0.891]], "relaxed_in": "r²SCAN", "starting_structure": "a measured one from the Crystallography Open Database"}, "values": {"magnetic_order": "antiferromagnetic", "kind_of_order_is_decided_in_this_method": true, "net_moment_μB_per_formula_unit": 0.0, "site_moments_μB": {"U1": [1.11, -1.11], "U2": [1.61, -1.61], "U3": [1.25, -1.25], "Mo1": [0.09, -0.09], "Mo4": [0.07, -0.07], "Mo5": [0.03, -0.03]}, "with_spin_orbit": {"sizes_of_spin_moments_μB": {"U": {"from": 0.86, "to": 1.31}}}, "without_it_on_the_same_k_points": {"sizes_of_spin_moments_μB": {"U": {"from": 1.13, "to": 1.61}}}, "list_of_orders": [{"order": "the ground state's order (spins opposed in none of the U1–U1 pairs at 3.11 Å, none of the U3–U3 pairs at 4.09 Å, none at 5.14 Å, all at 5.18 Å and all of the U1–U2 pairs at 5.19 Å)", "energy_meV_per_magnetic_atom": -23}, {"order": "spins opposed in none of the U1–U1 pairs at 3.11 Å, none of the U3–U3 pairs at 4.09 Å, none at 5.14 Å, all at 5.18 Å and none of the U1–U2 pairs at 5.19 Å", "energy_meV_per_magnetic_atom": -18.4}, {"order": "spins opposed in none of the U1–U1 pairs at 3.11 Å, none of the U3–U3 pairs at 4.09 Å, none at 5.14 Å, all at 5.18 Å and half of the U1–U2 pairs at 5.19 Å", "energy_meV_per_magnetic_atom": -16.0}, {"order": "parallel spins", "energy_meV_per_magnetic_atom": 0}, {"order": "spins opposed in all of the U1–U1 pairs at 3.11 Å, all of the U3–U3 pairs at 4.09 Å, none at 5.14 Å, half at 5.18 Å and half of the U1–U2 pairs at 5.19 Å", "energy_meV_per_magnetic_atom": 40}]}, "ground_state": {"method": "r²SCAN", "program": "dft", "energy_above_hull_meV_per_atom": 0}, "notes_on_the_results": {"notes": ["By their coarse meshes of k-points, the list's energies can be several meV off.", "Spins are parallel out to 5.14 Å, and opposed in all of the U3–U3 pairs at 5.18 Å and in all of the U1–U2 pairs at 5.20 Å. The spins form alternating (100) layers, 1.6 Å apart.", "This is the lowest state found from 79 collinear starts. The list's distances and energies, per U, are from rougher runs with fewer k-points, on the structure relaxed from parallel spins. With the two compared states relaxed and with the full k-points, this state lies 23 meV per U below parallel spins. The list leaves out further states, from −13.8 up."]}}